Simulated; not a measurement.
{"formula": "Sc3Bi2As", "space_group": "Fddd", "property": "electric field gradients and quadrupole couplings", "method": {"name": "r²SCAN+rVV10", "program": "dft", "known_error": "In our tests on 74 crystals, 83 quadrupole couplings of various elements lay typically 10% from the measured ones, and within 25% four times in five, though small ones can be far off."}, "notes": ["The gradients are for atoms at rest. Vzz is the tensor's principal value of largest size. A coupling is the size of eQVzz/h, for the isotope's tabulated quadrupole moment Q (Stone, IAEA, INDC(NDS)-0833, 2021, and for Bi arXiv:2503.19488). A site's number counts its element's sites in the structure's order. The gradients are calculated with harder PAW data than usual, which can change the gradients at elements other than Bi by about a tenth.", "Spin–orbit coupling is left out, which can move the gradients at and beside Bi. In our tests it moved some heavy elements' by next to nothing, and Bi's in Bi₂Se₃ by over half."], "caution": "Some of these results are doubtful; see the notes after them.", "structure": {"origin_choice": 2, "cell": {"a": 8.235, "b": 11.626, "c": 24.533}, "sites": [["Sc", "16e", 0.3515, 0.125, 0.125], ["Sc", "32h", 0.1146, 0.3655, 0.2126], ["Bi", "16g", 0.125, 0.125, 0.3773], ["Bi", "16g", 0.125, 0.125, 0.5445], ["As", "16g", 0.125, 0.125, 0.0415]], "relaxed_in": "r²SCAN+rVV10", "starting_structure": "a calculated one from the Alexandria database"}, "values": {"sites": {"Sc1": {"Vzz_1e21_V_per_m2": 0.17, "asymmetry": 0.72, "isotope": "45Sc", "quadrupole_coupling_size_MHz": 0.919, "highest_NQR_line_MHz": 0.186}, "Sc2": {"Vzz_1e21_V_per_m2": 0.21, "asymmetry": 0.71, "isotope": "45Sc", "quadrupole_coupling_size_MHz": 1.11, "highest_NQR_line_MHz": 0.225}, "Bi1": {"Vzz_1e21_V_per_m2": -7.26, "asymmetry": 0.31, "Vzz_axis": "at 12° to its shortest bond (to Sc)", "isotope": "209Bi", "quadrupole_coupling_size_MHz": 74.0, "highest_NQR_line_MHz": 12.2}, "Bi2": {"Vzz_1e21_V_per_m2": -6.03, "asymmetry": 0.57, "Vzz_axis": "at 43° to its shortest bond (to Sc)", "isotope": "209Bi", "quadrupole_coupling_size_MHz": 61.5, "highest_NQR_line_MHz": 9.98}, "As": {"Vzz_1e21_V_per_m2": 0.95, "asymmetry": 0.61, "isotope": "75As", "quadrupole_coupling_size_MHz": 7.15, "highest_NQR_line_MHz": 3.79}}}, "ground_state": {"method": "r²SCAN+rVV10", "program": "dft", "energy_above_hull_meV_per_atom": 33, "magnetic_order": "none"}, "notes_on_the_results": {"notes": ["At Bi2, a coarser mesh of k-points changes the gradient by 6%.", "By Löwdin's projections, Bi1's p orbital along the axis of Vzz holds 1.35 electrons, and the two across it 1.34 each on average; Bi2's p orbital along the axis of Vzz holds 1.35 electrons, and the two across it 1.33 each on average. These counts move charge from anions to cations, so they compare only between sites with like neighbours, and to about 0.03 electron. In our tests an imbalance of under 0.2 electron followed the gradient poorly.", "At Sc1, Sc2 and As, a coarser mesh of k-points may change the gradient by up to a quarter, or by 0.04 × 10²¹ V/m² where it is small."]}, "run_times": {"this_property": ["r²SCAN+rVV10 single point with electric field gradients, 2 runs (24 atoms, 800 eV cutoff): 97 s (144 k-points) and 3.2 min (320 k-points) on 16 vCPUs (Intel Xeon).", "r²SCAN+rVV10 single point (24 atoms, 144 k-points): 48 s on 16 vCPUs (Intel Xeon).", "Together these used 89 vCPU-minutes."]}}